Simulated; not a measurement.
{"formula": "LaCuTeS", "space_group": "P2_1/c", "property": "point defect", "of": {"defect": "Cu vacancy"}, "method": {"name": "r²SCAN supercell at one k-point, searched from several starting structures in PBEsol, corrected for its size, and set against HSE06's band edges", "program": "VASP 6.6.1, with our DFT code for the band edges and the permittivity, and pydefect 0.10.1 for the correction", "known_error": "This sort of defect wasn't checked systematically, but donors' levels deeper than 0.1 eV were 0.4 eV from measured ones on average, and anion vacancies' 0.6 eV; formation energies were 0.5 eV off for Schottky and Frenkel pairs, nearly all in halides, and a like calculation of neutral oxygen vacancies was 0.8 eV off."}, "notes": ["Charges from +1 to −1 were calculated, in a supercell of 48 atoms whose images lie 10.2 Å apart. There, at one mean-value k-point, away from Γ, VASP relaxed five defect structures with PBEsol, and then, with r²SCAN, the best at each charge that the defect held. A relaxation stops, often at its first step in the second functional, once it is predicted to gain under 4 meV more in the first or 8 meV in the second, and that gain is counted. One that runs out of steps may have up to 50 meV left. The size correction (after Kumagai and Oba) uses a static permittivity of 20 to 26 by axis.", "The remaining notes are on the crystal's structure and ground state.", "r²SCAN puts Cu's and Ag's filled d levels too high, so such a compound's gap is typically 0.6 to 1.1 eV too narrow, and can close.", "With spin–orbit coupling a gap in r²SCAN is usually too narrow, so it needn't be nearer the real one than the gap without."], "caution": "Some of these results are doubtful; see the notes after them.", "values": {"host_band_gap_eV": 1.07, "stable_charges": [0, -1], "transition_levels": [{"charges": "0/-1", "above_valence_band_eV": 0.01, "below_conduction_band_eV": 1.05, "kind": "shallow acceptor"}], "formation_energy_with_fermi_level_at_valence_band_top_eV": {"0": 0.57, "-1": 0.59}, "formation_energy_with_fermi_level_in_mid_gap_eV": 0.06, "growth_for_these_energies": {"favours_the_defect": "most", "chemical_potentials_from_elements_at_0_K_eV": {"Cu": -0.12}, "in_equilibrium_with": ["solid La₂TeS₂ (structure by analogy)", "solid CuTe from our own calculations"]}, "opposite_growth": {"chemical_potentials_from_elements_at_0_K_eV": {"Cu": 0.0}, "in_equilibrium_with": ["elemental Cu"], "adds_to_formation_energy_eV": 0.12}}, "structure": {"cell": {"a": 6.514, "b": 7.792, "c": 7.512, "beta": 94.69}, "sites": [["La", "4e", 0.1428, 0.0292, 0.2765], ["Cu", "4e", 0.4289, 0.6541, 0.4564], ["Te", "4e", 0.3805, 0.1088, 0.7228], ["S", "4e", 0.0948, 0.7277, 0.4999]], "relaxed_in": "r²SCAN", "starting_structure": "a measured one from the Crystallography Open Database"}, "ground_state": {"method": "r²SCAN", "program": "our DFT code", "energy_above_hull_meV_per_atom": 0, "magnetic_order": "none"}, "notes_on_the_results": {"notes": ["Aligned by the mean electrostatic potential, HSE06's valence-band top lies 0.37 eV below r²SCAN's, and its conduction-band bottom level with r²SCAN's, whose gap is 0.69 eV with the supercell's settings. These values leave out spin–orbit coupling, which narrows the ground state's gap by 0.14 eV. Unless it is said below, a deep level stays put while those edges move, so its depth changes by that edge's shift.", "The level (0/−1) is shallow: no deeper state of its hole was found by a search that began in PBEsol, and a hydrogen-like model with a calculated band mass of 0.53 free-electron masses binds it by roughly 0.015 eV.", "At a charge of −1, its nearest S (at first 2.30 Å away) moves about 0.1 Å outwards, its nearest Cu (at first 2.64 Å away) moves about 0.05 Å outwards, and its 3 nearest Te (at first 2.64 to 2.70 Å away) move by under 0.05 Å on average.", "Much of the conduction-band bottom lies on La, whose 4f levels r²SCAN misplaces, so the defect's levels are less sure than usual.", "With the Fermi level less than 0.48 eV below the conduction-band bottom its energy is below zero, so it would form until it had pushed the Fermi level back."]}, "run_times": {"this_property": ["Our DFT code, r²SCAN single point (16 atoms, 24 k-points): 17 s on 4 vCPUs (AMD EPYC).", "Our DFT code, HSE06 single point, 2 runs (16 atoms, 48 k-points): 2.9 min each on 32 vCPUs (AMD EPYC).", "Our DFT code, r²SCAN single point with band energies (16 atoms, 54 k-points, bands at 4 k-points): 23 s on 4 vCPUs (AMD EPYC).", "Our DFT code, r²SCAN DFPT Γ-point phonons, permittivity and Born charges with their ground state (16 atoms, 112 k-points, further k-points of its own for the field's response): 10 min on 16 vCPUs (AMD EPYC).", "pydefect, finite-size charge corrections, 4 runs: 2 to 4 s each on 4 vCPUs (AMD EPYC), summing to 12 s.", "Its runs, timed or not, include those on the perfect crystal, and any on an element, but not those behind its hull of competing phases."]}}